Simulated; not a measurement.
{"formula": "FeCu8", "space_group": "I4/mmm", "property": "altermagnetism and spin splitting", "method": {"name": "r²SCAN", "program": "dft", "known_error": "Its classing of a given order agreed with a second analysis for all 137 antiferromagnets in our tests, so it is as sure as the calculated order and structure."}, "notes": ["The remaining notes are on the crystal's structure and ground state.", "r²SCAN puts the magnetic metals Cr, Fe and Co too low in energy beside many of their compounds, so one that has been made can seem unstable, most of all where that element is among its competing phases.", "r²SCAN can give a metal moments that are too large, or that the real one lacks, and can choose the wrong order."], "values": {"is_altermagnet": false, "largest_spin_moment_within_a_sphere_μB": 3.05}, "structure": {"cell": {"a": 7.646, "c": 3.568}, "sites": [["Fe", "2a", 0, 0, 0], ["Cu", "8h", 0.3329, 0.3329, 0], ["Cu", "8i", 0.3335, 0, 0]], "relaxed_in": "r²SCAN", "starting_structure": "a calculated one from the Alexandria database"}, "ground_state": {"method": "r²SCAN", "program": "dft", "energy_above_hull_meV_per_atom": 78, "magnetic_order": "antiferromagnetic"}, "notes_on_the_results": {"notes": ["In the calculated order, spins are parallel out to 3.57 Å, and opposed in all of the Fe–Fe pairs at 5.69 Å and in none at 7.14 Å. The real crystal's pattern can be another.", "It isn't an altermagnet, since a translation takes one spin's atoms to the other's, which makes the two spins' bands the same at every k-point. None of the orders that were searched is one."]}}